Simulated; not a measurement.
{"molecule": "GaFCl", "what": "The cross section and rate for the ionisation of chlorofluorogallium by electrons, with its polarisability, in the gas", "formula": "ClFGa", "about": "Each species is calculated as one molecule in vacuum, in its lowest form found. Molecules are chosen to fill series, and some have never been made.", "series": ["The ions of MFCl, in the gas", "The ions of GaClX, in the gas", "The ions of GaFX, in the gas", "The ions of GaFₙCl, in the gas", "The ions of GaF₂₋ₙClₙ, in the gas", "The ions of GaFClₙ, in the gas"], "method": {"structure": "The lowest form found of the neutral, a doublet, from starts that the learned potential OrbMol-v2 proposed. It was relaxed in ωB97X-D3(BJ), in PySCF.", "cross_section": "The binary-encounter-Bethe (BEB) model of Kim and Rudd (Phys. Rev. A 50, 3954), a formula with no fitted constant, on the binding and kinetic energies of Hartree–Fock orbitals from PySCF 2.15.1. Those are in def2-TZVP. The level with the largest share (98%) of the orbital that ωB97X-D3(BJ)'s ion lacks is moved to ωB97M-V's vertical ionisation energy, as is any that lies above that, and the others keep Hartree–Fock's energies, which are often too deep. The rates depend strongly on those levels, so they're rougher than the peak. It's the total over all the ions that a collision gives, but leaves out excitation followed by autoionisation. Orbitals of like energies are listed together. Atoms beyond Ne have that basis uncontracted, and SBKJC core potentials, after Huo and Kim (Chem. Phys. Lett. 319, 576). Ionisation from those cores is left out.", "on_G₀W₀'s_levels": "The same sum, on ωB97X-D3(BJ)'s orbitals in that basis, with their binding energies from PySCF's G₀W₀ (density-fitted, by analytic continuation), and with no level moved. Each estimates a band of the photoelectron spectrum, without spin–orbit coupling, though beyond about 20 eV a real band often breaks up into satellites. Levels that DFT puts deeper than 40 eV only keep DFT's energies, and are marked so. A level's make-up is Löwdin's, in the free atoms' orbitals. Each spin has levels of its own, which only roughly stand for the ion's multiplets.", "dipole_and_polarisability": "ωB97M-V without its VV10 term, in PySCF, with all electrons in x2c-TZVPPall and diffuse functions. The polarisability is the electronic part alone, from the dipole in small static fields."}, "checks_against_measurements": ["On 13 measured peak cross sections of main-group molecules (etchants, CO2 and halides of Si, Ga, Ge and Sn), BEB on Hartree–Fock's levels is off by a mean of 1.54 Å² (20.6%), and it misses the limits that were set beforehand (20% in values, 50% in their differences, and 85% of those with the right sign). Its mean signed error is -9.8%, and its largest is 3.71 Å². Its differences between related molecules are 38% off, and 10 of the 11 that are clearly not zero have the right sign. On those 13, BEB on G₀W₀'s levels is off by 22.7%, and misses the limits too. On 7 more (alcohols, oxides of nitrogen and C2H2), which are too few to judge, the two are off by 12.5% and 20.6%, or 16.1% and 19.5% with a rough value for SiMe4.", "The rates, and the cross sections away from the peak, aren't checked.", "On 240 measured photoelectron bands up to 20 eV, of 50 small closed-shell molecules with no metal (matched in order), G₀W₀ is off by a mean of 0.24 eV (1.6%) and at most 1.0 eV, which passes the limit of 3% that was set beforehand. On 58 measured first bands of closed shells, many with heavy atoms, G₀W₀ is off by a mean of 0.15 eV (1.3%) and at most 0.5 eV, which passes the limit of 3% that was set beforehand. Radicals' aren't checked.", "On 16 measured polarisabilities (of hydrides, halides, three metallocenes and OsO4), ωB97M-V is off by a mean of 0.31 Å³ (3.6%), which passes the limit of 6% that was set beforehand, as do its trends. It had no case like this one, so this counts as unchecked."], "vertical_ionisation_energy_eV": {"ωB97M-V": 9.82, "PBE0-D3(BJ)": 9.85, "r²SCAN-D4": 9.92, "B2GP-PLYP-D3(BJ)": 9.78, "CCSD(T)": 9.77}, "Hartree–Fock_orbitals_[binding_eV,kinetic_eV,electrons]": [[10.3, 29.5, 1, "moved to the ionisation energy"], [12.9, 24.1, 4], [14.2, 35.2, 1], [15.4, 37.8, 1], [16.5, 82.2, 3], [16.8, 80.2, 1], [17.6, 71.1, 1], [18.6, 70.6, 1], [29.1, 28.2, 1], [29.6, 31.0, 1], [33.7, 348.3, 10], [41.6, 108.1, 2], [124.9, 166.7, 6], [180.9, 88.6, 2], [714.3, 1013.4, 2]], "BEB_cross_section_Å²": {"10 eV": 0.0128, "12 eV": 0.161, "15 eV": 0.735, "20 eV": 2.15, "30 eV": 4.21, "50 eV": 6.04, "70 eV": 6.58, "100 eV": 6.59, "200 eV": 5.56, "500 eV": 3.55, "1000 eV": 2.26}, "its_peak": {"eV": 84, "Å²": 6.65}, "BEB_rate_coefficient_for_Maxwellian_electrons_m³_per_s": {"kT = 2 eV": {"value": 1.2e-16, "with_the_methods'_highest_and_lowest_ionisation_energies": [1.1e-16, 1.2e-16]}, "kT = 3 eV": {"value": 1.1e-15, "with_the_methods'_highest_and_lowest_ionisation_energies": [1e-15, 1.1e-15]}, "kT = 5 eV": {"value": 7.5e-15, "with_the_methods'_highest_and_lowest_ionisation_energies": [7.4e-15, 7.6e-15]}, "kT = 10 eV": {"value": 4.2e-14, "with_the_methods'_highest_and_lowest_ionisation_energies": [4.2e-14, 4.2e-14]}}, "on_G₀W₀'s_levels": {"G₀W₀_levels_[binding_eV,kinetic_eV,electrons,make-up]": [[9.8, 35.8, 1, "44% Ga 4s, 23% Cl 3p"], [12.3, 26.4, 4, "92% Cl 3p"], [13.6, 52.0, 1, "52% Cl 3p, 34% F 2p"], [14.3, 68.6, 1, "63% F 2p, 25% Cl 3p"], [14.5, 81.0, 3, "91% F 2p"], [14.7, 63.2, 1, "60% F 2p, 31% Cl 3p"], [16.1, 60.3, 1, "56% F 2p, 21% Ga 4s"], [16.7, 58.1, 1, "52% F 2p, 27% Ga 4s"], [25.1, 103.5, 1, "65% Cl 3s, 23% Ga 3d"], [25.4, 119.6, 1, "61% Cl 3s, 28% Ga 3d"], [27.9, 260.2, 2, "74% Ga 3d, 21% Cl 3s"], [28.0, 351.5, 8, "99% Ga 3d"], [35.5, 108.2, 2, "88% F 2s"], [106.7, 165.5, 6, "100% Ga 3p", "DFT's"], [157.5, 87.9, 2, "100% Ga 3s", "DFT's"], [672.9, 1012.9, 2, "100% F 1s", "DFT's"]], "BEB_cross_section_Å²": {"10 eV": 0.0123, "12 eV": 0.145, "15 eV": 0.888, "20 eV": 2.52, "30 eV": 4.71, "50 eV": 6.69, "70 eV": 7.26, "100 eV": 7.28, "200 eV": 6.2, "500 eV": 3.99, "1000 eV": 2.55}, "its_peak": {"eV": 84, "Å²": 7.33}, "BEB_rate_coefficient_for_Maxwellian_electrons_m³_per_s": {"kT = 2 eV": 1.3e-16, "kT = 3 eV": 1.2e-15, "kT = 5 eV": 8.7e-15, "kT = 10 eV": 4.7e-14}, "agreement": "Its first level, at 9.80 eV, is within 1% of ωB97M-V's vertical ionisation energy. Its peak is 10% above that on Hartree–Fock's levels, and its rate at kT = 3 eV is 17% above theirs."}, "in_ωB97M-V": {"dipole_moment_D": 2.23, "mean_polarisability_Å³": 6.72}, "atoms_in_ωB97X-D3(BJ)_Å": "Ga 0.000 0.000 0.000; F 0.856 0.370 -1.494; Cl 0.960 -1.338 1.386", "run_times": ["ωB97X-D3(BJ) relaxations of a neutral species, with its vibrations, and its single points in four functionals and with spin–orbit coupling, and its ions at that structure, its Hartree–Fock orbitals and its dipole in small fields, in PySCF (3 atoms): 134 s on 4 vCPUs (AMD EPYC).", "ωB97X-D3(BJ) single points of a neutral and its cation, with the neutral's Hartree–Fock orbitals and G0W0 levels, in PySCF (3 atoms): 41 s on 4 vCPUs (AMD EPYC)."]}